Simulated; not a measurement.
{"formula": "Ca2Mg5P3N2", "space_group": "I4/mmm", "property": "electric field gradients and quadrupole couplings", "method": {"name": "r²SCAN", "program": "dft", "known_error": "In our tests on 74 crystals, 83 quadrupole couplings of various elements lay typically 10% from the measured ones, and within 25% four times in five, though small ones can be far off."}, "caution": "Some of these results are doubtful; see the notes after them.", "structure": {"cell": {"a": 4.161, "c": 23.164}, "sites": [["Ca", "4e", 0, 0, 0.1961], ["Mg", "2a", 0, 0, 0], ["Mg", "8g", 0, 0.5, 0.0922], ["P", "2b", 0, 0, 0.5], ["P", "4e", 0, 0, 0.3251], ["N", "4e", 0, 0, 0.089]], "relaxed_in": "r²SCAN", "starting_structure": "a calculated one from the Alexandria database"}, "values": {"sites": null}, "ground_state": {"method": "r²SCAN", "program": "dft", "energy_above_hull_meV_per_atom": 98, "magnetic_order": "none"}, "notes_on_the_results": {"notes": ["The gradients are for atoms at rest. Vzz is the tensor's principal value of largest size, in 10²¹ V/m², and η its asymmetry. C_Q is the size of eQVzz/h, for ¹⁴N, which has spin 1 and Q = +20.44 mb (Stone, IAEA, INDC(NDS)-0833, 2021). A site's number counts its element's sites in the structure's order. None is given as a value, since a gradient at N didn't settle.", "The gradient at N didn't settle, since its Vzz of about −0.14 changes by 0.05 on a coarser mesh of k-points.", "Vzz at other sites: Ca −1.95, Mg1 −5.29, Mg2 −4.63, P1 +0.55, P2 +0.52. Vzz at P is unsure, since it changes much with the k-points.", "At another element's site that isn't called unsure, a coarser mesh of k-points may change the gradient by up to a quarter, or by 0.04 × 10²¹ V/m² where it is small."]}, "run_times": {"this_property": ["r²SCAN single point with electric field gradients (12 atoms, 1,125 k-points): 7 s on 16 vCPUs (AMD EPYC).", "r²SCAN single point with electric field gradients (12 atoms, 576 k-points): 15 s on 4 vCPUs (AMD EPYC).", "Together these used 2.9 vCPU-minutes."]}}